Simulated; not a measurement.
{"material": "amorphous SiO₂/largely crystalline HfO₂ with an oxide layer of 50% Ga and 50% Po", "family": "dipole layers between amorphous silica and largely crystalline hafnia", "design": {"dopant": "Ga", "codopant": "Po", "share": 50}, "added_cations_1e14_per_cm2": {"Ga": 3.63, "Po": 3.63}, "method": "Learned potentials made this structure. NEP89 quenched the two films, and PET-MAD relaxed them, and then, with every mass set to 25 u, melted the middle of the stack at 5000 K, held it at 3200 K for 4.5 ps, cooled it to 1400 K in 9 ps and then to 100 K, and relaxed it. r²SCAN at 500 eV (PAW, Γ point, dipole correction) then relaxed it for up to 12 steps, towards 0.12 eV/Å. Atoms tagged 0 stayed where the potentials put them, and those tagged 2 moved as one body. The undoped stacks' and crystalline oxides' values were calculated beforehand in the DFT code, with the same PAW files. A threshold shift is the vacuum step of a blank, which is the same stack with a layer of HfO₂, less this stack's.", "check_against_measurements": "This method missed its check: for six elements, differences between mean shifts were 0.32 V off, where 0.25 was allowed and predicting no change gives 0.44. That supports a large change's direction, and not its size. The other quantities are unchecked. No measured shift was compared for Ga. No measured shift was compared for Po.", "limits": "There is no silicon channel, gate metal or fixed charge, and the layer was put at the interface by hand. The potentials have no explicit long-range electrostatics. PET-MAD's energies favour large dipoles more than r²SCAN's do, so it probably exaggerates differences between layers. The slab's free faces can set its gap. The melt's height is fixed by an assumed volume for each oxide, which the added thickness mostly repeats.", "note": "This is one small glass. Its step scatters from glass to glass by 0.6 to 1.2 V, depending on the layer, so only the mean of many is a prediction. A state's shares are as the DFT code divides it among the atoms, and another division would give other shares.", "zero_of_the_shifts": "The blank only adds HfO₂ to HfO₂, which should shift nothing, yet its vacuum step lies 0.26 ± 0.05 V from that of the stack with no layer, for an unknown cause. So the zero of these shifts is unsure by about that much, and those from the blank were mostly more negative than the measured ones.", "threshold_shift_of_all_cells_V": {"mean": -0.516, "standard_error": 0.066, "cells": 127, "mean_from_the_stack_with_no_layer": -0.252}, "r2SCAN": {"vacuum_step_hafnia_less_silica_eV": -1.908, "slab_gap_eV": 3.504, "highest_filled_state_shares": {"O": 0.95, "Si": 0.03, "Hf": 0.0, "Po": 0.0, "Ga": 0.01}, "lowest_empty_state_shares": {"O": 0.47, "Si": 0.01, "Hf": 0.04, "Po": 0.47, "Ga": 0.01}, "threshold_shift_V": 0.282, "largest_force_left_eV_per_angstrom": 1.494, "dopants": {"Ga": {"effective_coordination_number": 4.89, "oxygen_bond_angstrom": 1.939, "share_of_its_oxygens_on_Si": 0.44, "share_of_its_oxygens_on_Hf": 0.61}, "Po": {"effective_coordination_number": 3.26, "oxygen_bond_angstrom": 2.057, "share_of_its_oxygens_on_Si": 0.25, "share_of_its_oxygens_on_Hf": 0.67}}, "Si_O_Si_bridges": 41, "oxygens_on_one_Si": 14, "O_O_bonds": 0}, "structure_from_the_learned_potentials": {"cell_angstrom": [10.5, 10.5, 29.0], "elements": "O Si O O O O O O O O O O O Si Si Si O O Si Si O O O O Si Si O Si Si O Si O Si O O O O Si O Si Si O O O Si O O O O O Si O O O O O O O Si O Si O Si O O Si Si Si Si O O O O Hf O O O Hf O O O Hf O O Hf O O Hf Hf O O Hf O O O O Hf O O O O Hf Hf O Hf O Hf Hf O Hf O O O Hf O O Hf O O Hf O O O Hf Hf O Hf O O O O Hf Hf O O Hf O O O O O Hf O O O O Po Po Ga Ga O O Ga O O Ga O O O O O Po O Po O O", "tags": "1001100011101111001100100000111001101100011111010110100111100001110011001211212221112211222111111221212222212112122211212211211122122112211122211111111111111111111111", "positions_angstrom": [[2.567, 9.638, 18.749], [8.002, 7.991, 6.045], [7.133, 3.147, 7.416], [7.93, 6.496, 9.407], [3.686, 5.938, 10.989], [8.863, 3.274, 5.508], [6.727, 7.056, 5.658], [1.797, 2.548, 8.495], [1.141, 6.246, 10.406], [4.272, 2.969, 16.266], [1.957, 9.211, 14.108], [3.029, 1.208, 6.581], [7.26, 8.848, 12.085], [5.843, 9.708, 12.113], [9.834, 1.467, 11.823], [1.916, 4.765, 16.06], [7.755, 9.486, 5.383], [6.931, 1.698, 5.159], [5.004, 5.136, 11.686], [3.593, 9.593, 14.484], [6.109, 5.636, 7.791], [7.339, 0.576, 7.519], [0.096, 3.961, 9.943], [2.779, 5.827, 8.396], [5.842, 5.8, 6.204], [6.678, 1.872, 8.286], [9.803, 2.257, 7.964], [6.895, 0.259, 5.96], [4.402, 8.791, 9.451], [1.877, 7.054, 12.82], [0.269, 5.083, 11.103], [10.271, 7.116, 8.176], [10.006, 3.238, 6.645], [0.147, 7.306, 14.939], [3.497, 0.712, 14.675], [5.298, 10.439, 5.963], [6.281, 3.44, 12.065], [6.968, 2.109, 11.455], [10.113, 4.796, 7.091], [2.876, 5.554, 6.797], [8.895, 7.682, 8.834], [7.021, 1.966, 9.846], [8.532, 2.512, 11.914], [4.966, 9.6, 10.743], [8.891, 8.998, 11.716], [2.768, 5.78, 15.138], [8.03, 8.326, 7.629], [5.862, 5.079, 10.254], [1.516, 6.285, 6.212], [10.088, 8.415, 12.654], [0.852, 7.954, 13.648], [4.183, 9.732, 8.128], [6.273, 0.806, 12.13], [0.881, 2.665, 5.996], [4.234, 6.1, 6.073], [9.147, 8.608, 10.144], [1.801, 3.459, 15.007], [2.958, 8.102, 9.723], [2.647, 6.514, 9.88], [3.01, 3.944, 6.603], [10.464, 6.344, 6.752], [6.355, 4.455, 5.388], [4.367, 0.51, 7.166], [1.136, 4.482, 12.401], [0.142, 1.48, 10.41], [6.343, 6.236, 9.239], [2.219, 2.569, 6.915], [7.271, 3.165, 5.803], [0.338, 2.554, 9.222], [5.504, 7.623, 9.253], [9.401, 7.14, 5.746], [5.075, 1.674, 8.069], [7.934, 6.198, 16.561], [9.145, 10.061, 23.413], [5.34, 9.485, 18.739], [7.687, 10.063, 19.522], [5.645, 8.597, 22.02], [9.206, 5.928, 19.665], [2.145, 0.82, 21.833], [2.146, 3.345, 22.022], [7.395, 0.854, 23.789], [7.839, 4.79, 12.831], [0.212, 10.069, 19.735], [0.36, 5.049, 16.512], [7.394, 7.479, 22.31], [3.893, 6.105, 23.781], [0.279, 1.809, 13.089], [4.003, 3.146, 18.261], [2.145, 10.062, 23.415], [3.896, 8.913, 23.841], [9.143, 0.814, 21.83], [5.83, 0.628, 19.732], [6.397, 1.154, 14.864], [0.51, 4.755, 19.584], [9.073, 0.085, 11.847], [7.293, 7.256, 20.117], [7.368, 3.331, 18.783], [3.895, 0.855, 23.785], [2.145, 8.595, 22.022], [5.613, 7.108, 17.96], [5.646, 6.071, 21.828], [2.219, 5.851, 19.617], [3.895, 2.23, 22.314], [9.145, 3.34, 22.025], [5.645, 4.814, 23.41], [7.392, 3.664, 23.84], [3.893, 7.481, 22.312], [0.131, 3.143, 18.252], [7.394, 8.913, 23.837], [3.891, 8.34, 17.874], [3.94, 1.675, 20.031], [0.396, 3.662, 23.84], [8.981, 4.414, 18.243], [5.646, 10.063, 23.413], [9.146, 8.592, 22.022], [0.392, 6.103, 23.79], [7.264, 8.406, 18.369], [3.918, 7.182, 20.08], [9.148, 6.064, 21.829], [1.987, 0.796, 19.711], [2.139, 6.069, 21.831], [3.896, 3.664, 23.839], [5.718, 4.403, 18.214], [0.594, 8.549, 18.47], [0.394, 7.475, 22.315], [5.858, 1.875, 18.185], [5.582, 5.857, 19.685], [2.137, 7.206, 18.058], [0.396, 8.911, 23.841], [7.394, 6.106, 23.781], [7.391, 4.793, 20.134], [2.144, 4.813, 23.413], [7.394, 2.227, 22.315], [0.498, 7.219, 20.187], [2.069, 2.116, 18.217], [0.395, 2.227, 22.314], [5.645, 3.347, 22.019], [0.386, 9.778, 16.92], [2.582, 4.566, 17.57], [0.382, 2.078, 20.173], [5.648, 0.821, 21.833], [9.145, 4.812, 23.413], [0.393, 0.852, 23.785], [7.28, 2.024, 20.317], [3.908, 8.854, 15.924], [4.012, 4.389, 12.812], [4.827, 2.455, 14.464], [0.707, 0.63, 15.443], [2.603, 5.479, 13.294], [9.507, 5.935, 15.444], [10.318, 2.188, 16.407], [4.802, 9.313, 13.353], [0.394, 3.49, 13.839], [8.981, 1.886, 18.507], [9.349, 4.353, 14.246], [9.192, 0.652, 19.913], [6.55, 4.174, 14.732], [6.076, 5.956, 12.612], [9.285, 5.422, 11.631], [9.257, 0.217, 14.824], [7.422, 9.461, 16.66], [6.368, 6.144, 15.261], [3.817, 4.575, 19.827], [7.895, 0.853, 16.21], [9.231, 7.609, 18.389], [8.001, 6.445, 14.074]]}, "structure_after_r2SCAN": {"cell_angstrom": [10.5, 10.5, 29.0], "elements": "O Si O O O O O O O O O O O Si Si Si O O Si Si O O O O Si Si O Si Si O Si O Si O O O O Si O Si Si O O O Si O O O O O Si O O O O O O O Si O Si O Si O O Si Si Si Si O O O O Hf O O O Hf O O O Hf O O Hf O O Hf Hf O O Hf O O O O Hf O O O O Hf Hf O Hf O Hf Hf O Hf O O O Hf O O Hf O O Hf O O O Hf Hf O Hf O O O O Hf Hf O O Hf O O O O O Hf O O O O Po Po Ga Ga O O Ga O O Ga O O O O O Po O Po O O", "tags": "1001100011101111001100100000111001101100011111010110100111100001110011001211212221112211222111111221212222212112122211212211211122122112211122211111111111111111111111", "positions_angstrom": [[2.592, 9.746, 18.256], [8.002, 7.991, 6.045], [7.133, 3.147, 7.416], [7.91, 6.53, 9.44], [3.655, 6.104, 10.949], [8.863, 3.274, 5.508], [6.727, 7.056, 5.658], [1.797, 2.548, 8.495], [1.098, 6.25, 10.36], [4.197, 2.953, 15.931], [2.033, 9.186, 13.806], [3.029, 1.208, 6.581], [7.329, 8.874, 11.983], [5.929, 9.74, 11.987], [9.938, 1.492, 11.773], [2.111, 5.177, 15.862], [7.755, 9.486, 5.383], [6.931, 1.698, 5.159], [4.929, 5.331, 11.617], [3.624, 9.674, 14.195], [6.109, 5.636, 7.791], [7.339, 0.576, 7.519], [-0.007, 4.01, 9.833], [2.779, 5.827, 8.396], [5.842, 5.8, 6.204], [6.678, 1.872, 8.286], [9.803, 2.257, 7.964], [6.895, 0.259, 5.96], [4.383, 8.803, 9.428], [1.712, 6.815, 12.826], [0.226, 5.068, 11.043], [10.271, 7.116, 8.176], [10.006, 3.238, 6.645], [0.154, 7.545, 14.951], [3.49, 0.801, 14.23], [5.298, 10.439, 5.963], [6.431, 3.425, 12.131], [7.092, 2.135, 11.432], [10.113, 4.796, 7.091], [2.876, 5.554, 6.797], [8.895, 7.682, 8.834], [7.082, 2.014, 9.826], [8.659, 2.532, 11.863], [5.01, 9.654, 10.656], [8.95, 9.035, 11.64], [3.123, 6.156, 15.076], [8.03, 8.326, 7.629], [5.839, 5.107, 10.264], [1.516, 6.285, 6.212], [10.134, 8.44, 12.578], [0.877, 7.945, 13.548], [4.183, 9.732, 8.128], [6.359, 0.825, 12.052], [0.881, 2.665, 5.996], [4.234, 6.1, 6.073], [9.214, 8.644, 10.086], [2.006, 4.048, 14.594], [2.908, 8.167, 9.693], [2.58, 6.579, 9.832], [3.01, 3.944, 6.603], [10.464, 6.344, 6.752], [6.355, 4.455, 5.388], [4.367, 0.51, 7.166], [1.033, 4.356, 12.279], [0.276, 1.527, 10.398], [6.336, 6.254, 9.224], [2.219, 2.569, 6.915], [7.271, 3.165, 5.803], [0.339, 2.588, 9.19], [5.46, 7.612, 9.246], [9.401, 7.14, 5.746], [5.075, 1.674, 8.069], [7.83, 6.538, 16.431], [9.23, 10.094, 22.926], [5.466, 9.454, 18.368], [7.867, 10.164, 18.71], [5.73, 8.631, 21.532], [9.282, 5.981, 19.203], [2.23, 0.854, 21.346], [2.231, 3.379, 21.534], [7.481, 0.888, 23.302], [7.847, 4.882, 12.798], [0.314, 10.112, 19.411], [0.505, 5.253, 16.263], [7.479, 7.512, 21.822], [3.978, 6.138, 23.294], [0.372, 1.828, 13.058], [4.09, 3.17, 17.904], [2.23, 10.096, 22.927], [3.981, 8.946, 23.354], [9.228, 0.848, 21.343], [5.994, 0.627, 19.243], [6.45, 1.312, 14.69], [0.56, 4.797, 19.15], [9.167, 0.115, 11.753], [7.369, 7.275, 19.613], [7.484, 3.4, 18.256], [3.98, 0.888, 23.297], [2.23, 8.629, 21.535], [5.579, 7.072, 17.505], [5.731, 6.105, 21.341], [2.295, 5.891, 19.184], [3.98, 2.263, 21.827], [9.23, 3.374, 21.538], [5.73, 4.847, 22.923], [7.477, 3.698, 23.352], [3.979, 7.514, 21.824], [0.254, 3.312, 17.71], [7.479, 8.946, 23.349], [3.936, 8.383, 17.554], [4.039, 1.694, 19.541], [0.481, 3.695, 23.352], [9.046, 4.547, 17.709], [5.731, 10.097, 22.926], [9.232, 8.625, 21.534], [0.477, 6.136, 23.302], [7.35, 8.27, 17.775], [3.972, 7.243, 19.61], [9.234, 6.098, 21.341], [2.038, 0.875, 19.253], [2.224, 6.102, 21.344], [3.981, 3.697, 23.352], [5.783, 4.408, 17.786], [0.649, 8.645, 18.089], [0.48, 7.509, 21.828], [5.978, 1.884, 17.722], [5.643, 5.855, 19.24], [2.166, 7.283, 17.644], [0.481, 8.945, 23.354], [7.48, 6.139, 23.294], [7.489, 4.802, 19.659], [2.23, 4.846, 22.925], [7.479, 2.261, 21.828], [0.582, 7.258, 19.731], [2.112, 2.219, 17.778], [0.48, 2.26, 21.826], [5.73, 3.38, 21.532], [0.091, 10.075, 16.75], [2.682, 4.704, 17.342], [0.4, 2.119, 19.689], [5.733, 0.854, 21.345], [9.23, 4.846, 22.926], [0.478, 0.886, 23.298], [7.494, 2.015, 19.792], [3.939, 9.036, 15.659], [4.034, 4.387, 12.634], [4.878, 2.508, 14.161], [0.618, 0.543, 15.052], [2.536, 5.281, 13.303], [9.442, 6.165, 15.318], [10.682, 2.487, 15.684], [4.903, 9.305, 13.203], [0.332, 3.511, 13.957], [9.164, 2.032, 17.867], [9.315, 4.51, 14.218], [9.312, 0.784, 19.362], [6.507, 4.404, 14.693], [6.02, 6.078, 12.575], [9.253, 5.48, 11.567], [9.192, 0.283, 14.5], [7.192, 9.219, 15.982], [6.272, 6.366, 15.016], [3.927, 4.618, 19.486], [7.79, 0.609, 16.001], [9.36, 7.667, 17.967], [8.016, 6.609, 13.952]]}, "run_times": ["melt and quench of 2 cells with the learned potential PET-MAD, 64 runs (166 atoms): 2,006 to 6,921 s each on 4 vCPUs (AMD EPYC, Intel Xeon).", "r²SCAN relaxation, 128 runs (166 atoms): 451 to 1,874 s each on 16 vCPUs (AMD EPYC, Intel Xeon).", "HSE06 single point, 4 runs (166 atoms): 658 to 1,834 s each on 16 vCPUs (AMD EPYC, Intel Xeon)."]}